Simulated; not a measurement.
{"formula": "CaTiGeO5", "space_group": "C2/c", "property": "point defect", "of": {"defect": "O vacancy", "site": ["O", "4e", 0, 0.0669, 0.25]}, "method": {"name": "DD-RSH-CAM supercell at one k-point, with the atoms held where r²SCAN left them after a search in PBEsol, and corrected for its size", "program": "Our DFT code for the hybrid's energies, with VASP 6.6.1 for the search and the defect's orbitals, our DFT code for the band gap and the permittivities, and pydefect 0.10.1 for the correction", "known_error": "Seven anion vacancies' levels were 0.2 eV from measured ones on average. Those checks against measurement, and any on this hybrid's levels in the notes, took its energies from VASP, and weren't repeated with our DFT code's, which are used here."}, "notes": ["The remaining notes are on the crystal's structure and ground state.", "In a wide-gap oxide of Ti, V, Nb, Ta, Mo or W, the gap in r²SCAN is typically 0 to 15% below the measured edge of absorption, by our tests."], "caution": "Some of these results are doubtful; see the notes after them.", "values": {"host_band_gap_eV": 6.03, "stable_charges": [2, 1, 0], "further_charges_may_be_stable": true, "transition_levels": [{"charges": "+2/+1", "above_valence_band_eV": 4.77, "below_conduction_band_eV": 1.26}, {"charges": "+1/0", "above_valence_band_eV": null, "below_conduction_band_eV": null}]}, "structure": {"cell": {"a": 6.67, "b": 8.881, "c": 7.133, "beta": 113.68}, "sites": [["Ca", "4e", 0, 0.3256, 0.25], ["Ti", "4a", 0, 0, 0], ["Ge", "4e", 0, 0.6815, 0.25], ["O", "4e", 0, 0.0669, 0.25], ["O", "8f", 0.1055, 0.2088, 0.6065], ["O", "8f", 0.1902, 0.4424, 0.921]], "relaxed_in": "r²SCAN", "starting_structure": "a calculated one from the Materials Project"}, "ground_state": {"method": "r²SCAN", "program": "our DFT code", "energy_above_hull_meV_per_atom": 0, "magnetic_order": "none"}, "notes_on_the_results": {"notes": ["By its imaginary polar vibration the perfect crystal would distort at 0 K, and these numbers are for the undistorted form.", "Charges from +2 to 0 were calculated, in a supercell of 80 atoms whose images lie 10.0 Å apart. There, at one mean-value k-point, away from Γ, VASP relaxed seven defect structures with PBEsol, and then, with r²SCAN, the best at each charge that the defect held. A relaxation stops, often at its first step in the second functional, once it is predicted to gain under 4 meV more in the first or 8 meV in the second, and that gain is counted. One that runs out of steps may have up to 50 meV left. The size correction (after Kumagai and Oba) uses a static permittivity taken as 16 to over 200 by axis. In our DFT code's perturbation theory with r²SCAN a polar vibration is imaginary, at 90i cm⁻¹, so the crystal has no static permittivity of its own, and that vibration is taken as real and very soft. Of three sites it is on the one that is lowest at a charge of +2, by 0.63 and 1.27 eV in PBEsol. Its other charges were started only there, and on another site its levels may differ.", "VASP then ran DD-RSH-CAM on two of the defect's structures and on the perfect cell, with the atoms held. Those are the states that were stable in r²SCAN or might become so, and the hybrid hasn't tested any other charge. The valence-band top is the perfect cell's highest level, moved by r²SCAN's step from its k-point to the true top, and the gap of 6.0 eV is DD-RSH-CAM's by our DFT code. DD-RSH-CAM's share of exact exchange falls from 100% at short range to 23% at long range, which is the inverse of the crystal's electronic permittivity, and is half way between at 0.3 Å. Where a band edge is made of d levels whose shell isn't full, DD-RSH-CAM's gap can be far too wide: by 1 to 3 eV in the monoxides from MnO to NiO (Liu et al., 2020, J. Phys.: Condens. Matter 32, 015502). In our tests it is 0.7 eV too wide in TiO₂, whose shell is empty, and in LiCoO₂, whose cobalt has no moment, it is 6.5 eV where HSE06 gives 4.2. Our DFT code then ran each of VASP's DD-RSH-CAM supercells again, with its own PAW files, starting from VASP's spins, and sought no other spin. The hybrid's energies and forces, the potentials for its size corrections and the perfect cell's levels are all our DFT code's. VASP's runs give only the shapes and heights of the defect's orbitals, which decide whether a state counts, and the atoms' shares of the spin.", "As the Fermi level rises through the gap, the defect's charge goes from +2 to +1, then 0. (+2/+1) lies 4.77 eV above the valence-band top and 1.26 eV below the conduction-band bottom. (+1/0) isn't settled: at a charge of 0, a further electron may well be held like the one before it, but this method can't show by how much. It isn't known whether the defect can turn negative.", "Counting from the valence-band top, the study from r²SCAN's energies, in HSE06's gap of 4.5 eV, has (+2/+1) at 3.92 eV; (+1/0) not settled. That puts (+2/+1) 0.56 eV below HSE06's conduction-band bottom. That study's energy at a charge of +1 isn't plain r²SCAN's, whose self-interaction tends to spread a carrier. The trapped electron's energy is taken from its orbital, as calculated in the same structure without that carrier.", "At a charge of +2, its 2 nearest Ti (at first 1.88 Å away) move about 0.25 Å outwards. At a charge of +1, with one unpaired electron and 96% of the atoms' spin on one Ti, its 2 nearest Ti (at first 1.88 Å away) move about 0.25 Å outwards.", "At a charge of +2, DD-RSH-CAM leaves a force of 1.4 eV/Å, net of any in the perfect cell, on an atom, so that state might gain up to some tenths of an eV by relaxing. With self-interaction taken out, the study in r²SCAN traps an electron 0.56 eV from the conduction-band bottom, at a charge of +1. Methods can differ by half an eV or more on such a carrier, even on one structure."]}, "run_times": {"this_property": ["Our DFT code, r²SCAN DFPT permittivity and Born charges with their ground state (16 atoms, 48 k-points, further k-points of its own for the field's response): 25 s on 16 vCPUs (AMD EPYC).", "Our DFT code, RPA@r²SCAN dielectric matrix at one q-point with its ground state (16 atoms, 3 k-points, 807 empty bands, 150 eV screening cutoff): 15 s on 16 vCPUs (AMD EPYC).", "Our DFT code, DD-RSH-CAM single point (16 atoms, 30 k-points): 51 s on 16 vCPUs (AMD EPYC).", "Our DFT code, DD-RSH-CAM's screened stand-in single point with band energies (16 atoms, 30 k-points, bands at 2 k-points): 62 s on 16 vCPUs (AMD EPYC).", "Our DFT code, r²SCAN single point (16 atoms, 48 k-points): 10 s on 4 vCPUs (AMD EPYC).", "Our DFT code, HSE06 single point with band energies (16 atoms, 30 k-points, bands at 2 k-points): 52 s on 16 vCPUs (AMD EPYC).", "Our DFT code, r²SCAN single point with band energies (16 atoms, 120 k-points, bands at 4 k-points): 18 s on 4 vCPUs (AMD EPYC).", "Our DFT code, r²SCAN DFPT Γ-point phonons, permittivity and Born charges with their ground state (16 atoms, 48 k-points, further k-points of its own for the field's response): 43 s on 16 vCPUs (AMD EPYC).", "pydefect, finite-size charge corrections, 13 runs: 2 to 8 s each on 4 vCPUs, summing to 51 s.", "Our DFT code, DD-RSH-CAM single point of a supercell, 3 runs (1 k-point): from 2.6 min (80 atoms) to 17 min (79 atoms, spin-polarised) on 4 vCPUs (Intel Xeon), summing to 24 min.", "Its runs, timed or not, include those on the perfect crystal, and the semilocal search for the defect's structures."]}}